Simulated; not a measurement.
{"formula": "Eu2H5", "space_group": "I4_1/amd", "property": "relaxed structure and formation energy", "method": {"name": "r²SCAN", "program": "dft", "known_error": "On compounds other than oxides and halides in our tests, it missed measured formation enthalpies by 0.06 eV per atom and volumes by 1.6% on average. Its competing phases and elements may have used any of our builds. Put on one zero, their energies agreed within 0.13 meV per atom in nine of ten, but about one magnetic run in fifty ended in another state."}, "notes": ["A learned potential took the relaxation's first steps, and DFT finished it. No distortion of lower symmetry was looked for, except any that an order of spins or orbitals brings, so the crystal may be unstable against one.", "The hull is built from a list of measured and predicted phases of these elements, in the same method. Most of those were relaxed by a learned potential and then loosely by DFT, which in a few left the potential's cell as it was.", "The formation energy leaves out zero-point energy, which matters with so much hydrogen.", "A label such as H1 counts that element's sites, in the structure's order.", "Our list of phases has no other structure of this formula, so none was compared.", "r²SCAN can make the volume of a compound of divalent Eu 5% too small. It also binds trivalent Eu too weakly, by about 0.6 eV for each Eu atom beyond its usual error, in our test against measurement.", "r²SCAN can choose the wrong magnetic order in a metal."], "caution": "Some of these results are doubtful; see the notes after them.", "structure": {"origin_choice": 2, "cell": {"a": 5.491, "c": 10.751}, "sites": [["Eu", "8e", 0, 0.25, 0.1101], ["H", "4a", 0, 0.75, 0.125], ["H", "16f", 0.2816, 0, 0]], "relaxed_in": "r²SCAN", "before_relaxation": {"source": "a calculated one, made by putting other elements into a structure from the Materials Project or the Crystallography Open Database and relaxing it with the learned potential PET-OMat", "space_group": "I4_1/amd", "origin_choice": 2, "cell": {"a": 5.52, "c": 10.812}, "sites": [["Eu", "8e", 0, 0.25, 0.1102], ["H", "4a", 0, 0.75, 0.125], ["H", "16f", 0.2803, 0, 0]]}}, "values": {"formation_energy_eV_per_atom": -0.592, "energy_above_hull_meV_per_atom": 0, "cohesive_energy_eV_per_atom": 2.88, "band_gap_eV": 0.0, "states_at_fermi_level_per_eV_per_atom": 0.83, "unenhanced_sommerfeld_coefficient_mJ_per_K2_per_mol_of_atoms": 1.95, "density_g_per_cm3": 6.33, "volume_Å3_per_atom": 11.58, "magnetic_order": "ferromagnetic", "kind_of_order_is_decided_in_this_method": true, "net_moment_μB_per_formula_unit": 13.0, "dimensions_of_bonding": 3, "is_polar": false, "nearest_neighbours_Å": {"Eu–H": 2.36, "H–H": 2.47}, "neighbours": {"Eu": "11 H at 2.36 to 2.75 Å and 10 Eu (2 at 3.63, 4 at 3.84 and 4 at 3.90 Å)", "H1": "8 H at 2.47 Å and 6 Eu (2 at 2.53 and 4 at 2.75 Å)", "H2": "4 Eu (2 at 2.36 and 2 at 2.38 Å)"}, "lowest_mixture_of_other_formulas": [{"formula": "Eu4H9", "space_group": "I4/mmm", "share_of_atoms": 0.929, "formation_energy_eV_per_atom": -0.636, "structure_is_by_analogy": true}, {"formula": "H2", "share_of_atoms": 0.071}], "energy_above_that_mixture_meV_per_atom": -1}, "notes_on_the_results": {"notes": ["The states at the Fermi level are averaged over about 0.1 eV. Its bands overlap so little that this average may be what gives it most of them, so they and the Sommerfeld coefficient are only rough.", "Through its 11 H, Eu shares faces with 10 Eu, edges with 2 Eu, and corners with 3 Eu.", "The formation energy is relative to distorted bcc Eu (antiferromagnetic in r²SCAN) and H₂ molecules.", "The relaxed crystal is itself among the listed phases, one built by analogy with a form of Nd₂H₅.", "Its Eu has a moment of about 6 μB, which marks it as trivalent, or nearly so. The real trivalent ion has no moment in its ground state, since its orbital moment, which is left out here, cancels its spin. r²SCAN also puts its one empty majority-spin 4f level at or just above the Fermi level, which closes any real gap or makes it far too narrow.", "It has no gap, as the valence and conduction bands overlap, by at least 0.15 eV. r²SCAN puts europium's filled 4f states too high, which often closes a gap, and then makes its magnetic order unreliable. In that functional the crystal's electrons nearly fill whole bands, so the real one may well be a semiconductor."]}, "run_times": {"relaxation_and_ground_state": ["r²SCAN single point, 7 runs (spin-polarised): from 6 s (14 atoms, 75 k-points) to 75 s (28 atoms, 300 k-points) on 4 vCPUs, summing to 3.0 min.", "r²SCAN single point, 9 runs (spin-polarised): from 8 s (28 atoms, 144 k-points, light settings) to 32 s (28 atoms, 300 k-points) on 16 vCPUs, summing to 2.8 min.", "r²SCAN relaxation (14 atoms, 245 k-points, spin-polarised, 5 steps): 46 s on 4 vCPUs (Intel Xeon).", "r²SCAN relaxation (28 atoms, 300 k-points, spin-polarised, 5 steps): 5 s on one H100 GPU.", "r²SCAN single point with band energies, 2 runs (14 atoms, 600 k-points, spin-polarised): 14 s (bands at 3 k-points) and 52 s (bands at 153 k-points) on 4 vCPUs.", "Together these used 64 vCPU-minutes and 5 s of an H100."]}}